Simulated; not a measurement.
{"material": "R32 Ni₃Se₂(01-12) on P4₁32 Nb₃Al₂C(110)", "family": "joints between two conductors", "design": {"substrate": "Nb3Al2C", "film": "Ni3Se2", "fit": 1}, "method": "One abrupt interface between two stoichiometric slabs in vacuum, at 0 K, with the film strained to the substrate. Indices are on the axes of each space group's standard setting. Each crystal was relaxed beforehand in r²SCAN+rVV10 in VASP. The learned potential PET-MAD ranked its faces and endings, and with D3 chose the arrangement, and but for magnetic metals and some other magnets set the film's thinning and inner displacements and each slab's far face, which DFT holds as they are. r²SCAN+rVV10 in our DFT code (PAW, 480 eV, dipole correction) relaxed up to 6 Å on each side of the interface, and the same atoms of each slab alone, for up to three pairs of endings. The values are those of the pair with the highest work of separation less the cost of its two cuts, which is the potential's less what the bare slabs gain in DFT.", "check_against_measurements": {"summary": "The works were compared with published values for 30 pairs. The 6 pairs of solid elements, whose values rest on estimated surface energies, were 0.27 J/m² off (root mean square), but the 24 of a metal on a carbide, nitride or boride, mostly measured as liquid drops and then raised by 28% (the median by which the solid metals' calculated surface energies exceed their liquids' measured surface tensions), were 1.3 J/m² too high on average, and their differences hardly beat predicting none (1.15 against 1.26 J/m²). The work functions of 41 faces, nearly all of elements, were 0.31 eV off, and 0.11 eV too low on average. Works between other compounds, and the distance, are unchecked. About a fifth of the library was added after this comparison: most of its magnets, ordered alloys and semimetals, every crystal of over 24 atoms, and those with Pr, Nd or a noble gas.", "properties": {"work of separation": {"bar": "missed, with an error in a change of 1.18 J/m², against a bar of 0.45 and 1.44 for predicting no change", "least_change_taken_as_resolved": "1.45 J/m²"}, "contact potential": {"bar": "missed, with an error in a change of 0.41 eV, against a bar of 0.30 and 0.82 for predicting no change", "least_change_taken_as_resolved": "0.45 eV"}}}, "warnings": ["Nothing tests how far the two crystals would react in time, or whether this interface could be grown. Other faces, endings or oxygen contents can give very different values."], "caution": "Some of these results are doubtful; see the notes after them.", "substrate": {"formula": "Nb3Al2C", "space_group": "P4_132", "lattice_lengths_A": [7.081, 7.081, 7.081], "face": "(110)", "cells_in_the_ending": 1, "outer_planes_before_relaxing": "Nb₂Al₂, Nb₂Al₂ at 1.0 Å, Al₂C at 1.8 Å, Nb₂ at 2.2 Å", "on_the_relaxed_bare_face": "each element's outermost atom lies at a depth of 0.0 Å for Al, 0.2 Å for Nb and 1.8 Å for C", "bare_work_function_eV": 4.0}, "film": {"formula": "Ni3Se2", "space_group": "R32", "lattice_lengths_A": [5.96, 5.96, 7.173], "face": "(01-12)", "cells_in_the_ending": 1, "outer_planes_before_relaxing": "Se, Ni at 0.8 Å, Ni at 1.5 Å, Ni at 2.3 Å (the cut goes through a plane of Se₂, and leaves it partly filled, with Se)", "on_the_relaxed_bare_face": "each element's outermost atom lies at a depth of 0.0 Å for Se and 0.8 Å for Ni", "note": "The lattice lengths are the unstrained crystal's, and the bare levels the strained film's.", "bare_work_function_eV": 4.89}, "fit": "3 cells of Ni₃Se₂(01-12) on 1 of Nb₃Al₂C(110), with [2-201] along [001], in 70.9 Å² and 132 atoms; the film is strained by −2.4% and −3.0% in the plane and +2.7% along its normal", "values": {"work_of_separation_J_per_m2": 3.24, "shortest_distance_across_A": 2.34, "contact_potential_eV": 0.89}, "standard_errors": {}, "definitions": {"work_of_separation_J_per_m2": "The energy to part the interface into two relaxed slabs, with the film still strained.", "shortest_distance_across_A": "The shortest distance between an atom of the substrate and one of the film.", "contact_potential_eV": "The film's work function less the substrate's, on the bare faces that join."}, "search": ["the learned potential PET-MAD, with D3's dispersion, relaxed 48 placings of 3 pairs of endings, and has a work of separation of 3.55 J/m² for this one", "Nb₃Al₂C ends, before relaxing and in one cell of its face, in Nb₂Al₂, Nb₂Al₂ at 1.0 Å, Al₂C at 1.8 Å, Nb₂ at 2.2 Å", "Ni₃Se₂ ends, before relaxing and in one cell of its face, in Se, Ni at 0.8 Å, Ni at 1.5 Å, Ni at 2.3 Å (the cut goes through a plane of Se₂, and leaves it partly filled, with Se)", "Ni₃Se₂ is chiral, and the search may have laid it in either hand"], "other_endings": ["in the same DFT with Nb₃Al₂C ending in Nb₂Al₂, Al₂C at 0.8 Å, Nb₂ at 1.3 Å, Nb at 1.7 Å, which ranks 0.40 J/m² behind: contact potential +0.77 eV and work of separation 2.68 J/m², with a bare work function of 4.12 eV for Nb₃Al₂C and Ni–Al nearest across (its joined cell's furthest atom, of Se, moved 1.97 Å; less sure, for a rearranged joined cell)", "in the same DFT with Nb₃Al₂C ending in Al₂C, Nb₂ at 0.4 Å, Nb at 0.8 Å, Nb₂C₂ at 1.3 Å, which ranks 0.47 J/m² behind: contact potential +0.60 eV and work of separation 2.75 J/m², with a bare work function of 4.30 eV for Nb₃Al₂C and Ni–C nearest across (its joined cell's furthest atom, of Se, moved 2.65 Å; less sure, for a rearranged joined cell and the start of a reaction or of mixing)"], "bonding": "shortest distance across 2.34 Å (Ni–Al, the film's atom first); contacts within 1.17 times their covalent radii and 0.7 Å of both atoms' shortest: Ni–Al 18.3 per nm² at 2.34–2.60 Å, Se–Al 4.2 per nm² at 2.50–2.69 Å, Ni–Nb 16.9 per nm² at 2.50–3.04 Å, Se–Nb 14.1 per nm² at 2.54–2.93 Å", "structure": {"cell_A": [[7.081, 0.0, 0.0], [0.0, 10.014, 0.0], [0.0, 0.0, 40.32]], "symbols": "Al Al C Nb Nb Nb Nb Nb C C Nb Nb Nb Al Al C Al Al Nb Nb Nb Nb Al Al Al Al C Nb Nb Nb Nb Nb C C Nb Nb Nb Al Al C Al Al Nb Nb Nb Nb Al Al Al Al C Nb Nb Nb Nb Nb C C Nb Nb Nb Al Al C Al Al Nb Nb Nb Nb Al Al Se Ni Ni Ni Se Se Ni Ni Ni Se Se Ni Ni Ni Se Se Ni Ni Ni Se Se Ni Ni Ni Se Se Ni Ni Ni Se Se Ni Ni Ni Se Se Ni Ni Ni Se Se Ni Ni Ni Se Se Ni Ni Ni Se Se Ni Ni Ni Se Se Ni Ni Ni Se", "substrate_atoms": 72, "positions_from_the_learned_potential_A": [[1.27, 4.2, 6.73], [4.04, 8.32, 6.73], [6.2, 1.25, 6.74], [5.67, 3.36, 7.18], [6.71, 9.15, 7.19], [6.2, 6.26, 7.49], [0.8, 1.71, 7.91], [4.5, 0.8, 7.91], [4.41, 4.96, 7.8], [0.9, 7.56, 7.8], [2.65, 6.26, 8.25], [2.08, 9.17, 8.74], [3.24, 3.34, 8.74], [4.82, 8.2, 9.15], [0.49, 4.32, 9.15], [2.65, 1.25, 9.01], [6.58, 10.01, 9.86], [5.81, 2.51, 9.86], [0.31, 7.1, 9.97], [5.0, 5.41, 9.97], [3.84, 0.43, 10.79], [1.47, 2.07, 10.78], [3.03, 7.5, 10.91], [2.28, 5.02, 10.91], [1.28, 9.3, 11.63], [4.04, 3.21, 11.63], [6.19, 6.26, 11.62], [5.63, 8.36, 12.02], [6.76, 4.16, 12.02], [6.2, 1.25, 12.43], [0.89, 6.71, 12.87], [4.43, 5.81, 12.87], [4.43, 0.0, 12.87], [0.89, 2.5, 12.87], [2.66, 1.25, 13.32], [2.09, 4.16, 13.72], [3.22, 8.36, 13.72], [4.81, 3.21, 14.13], [0.5, 9.31, 14.13], [2.66, 6.26, 14.13], [6.58, 5.01, 14.83], [5.81, 7.51, 14.83], [0.32, 2.1, 14.98], [4.99, 0.4, 14.98], [3.86, 5.41, 15.78], [1.46, 7.12, 15.77], [3.04, 2.51, 15.92], [2.26, 0.01, 15.92], [1.27, 4.31, 16.62], [4.03, 8.22, 16.6], [6.18, 1.25, 16.63], [5.63, 3.36, 17.03], [6.77, 9.17, 17.04], [6.2, 6.27, 17.42], [0.88, 1.7, 17.89], [4.36, 0.82, 17.86], [4.44, 5.02, 17.89], [0.91, 7.49, 17.84], [2.69, 6.26, 18.31], [2.09, 9.17, 18.71], [3.2, 3.36, 18.72], [4.82, 8.23, 19.07], [0.53, 4.33, 19.1], [2.63, 1.27, 19.17], [6.52, 0.01, 19.79], [5.73, 2.44, 19.7], [0.34, 7.25, 19.89], [5.1, 5.28, 19.93], [3.82, 0.49, 20.82], [1.46, 2.07, 20.8], [3.13, 7.37, 20.82], [2.38, 4.87, 20.9], [5.09, 3.48, 33.59], [6.68, 2.11, 32.72], [5.88, 9.99, 31.9], [5.82, 3.9, 31.32], [2.96, 1.62, 30.58], [6.4, 1.8, 30.44], [4.71, 0.4, 29.73], [1.15, 1.66, 29.01], [3.52, 2.06, 28.28], [5.35, 3.26, 27.54], [4.12, 10.01, 27.44], [0.04, 2.0, 26.72], [5.87, 9.99, 25.97], [5.97, 3.61, 25.23], [2.82, 1.75, 23.12], [6.48, 1.51, 24.34], [4.63, 0.33, 23.51], [4.02, 5.86, 22.43], [4.06, 3.19, 21.4], [1.46, 9.33, 21.43], [0.37, 0.14, 33.59], [1.96, 8.79, 32.72], [1.16, 6.66, 31.9], [1.1, 0.56, 31.32], [5.32, 8.29, 30.58], [1.68, 8.48, 30.44], [7.07, 7.07, 29.73], [3.51, 8.34, 29.01], [5.88, 8.73, 28.28], [0.63, 9.93, 27.54], [6.48, 6.67, 27.44], [2.37, 8.68, 26.71], [1.22, 6.52, 26.06], [1.21, 0.39, 25.22], [5.1, 8.38, 24.49], [1.57, 8.26, 24.53], [6.79, 6.86, 24.2], [6.11, 1.23, 21.85], [5.33, 8.6, 21.46], [6.27, 6.55, 22.03], [2.73, 6.82, 33.59], [4.32, 5.45, 32.72], [3.52, 3.32, 31.9], [3.46, 7.24, 31.32], [0.6, 4.96, 30.58], [4.04, 5.14, 30.44], [2.35, 3.73, 29.73], [5.87, 5.0, 29.01], [1.16, 5.39, 28.28], [2.99, 6.6, 27.54], [1.76, 3.33, 27.44], [4.75, 5.36, 26.7], [3.56, 3.22, 26.03], [3.46, 6.95, 25.15], [0.75, 4.82, 24.55], [4.17, 4.79, 24.48], [2.42, 4.0, 23.17], [3.25, 8.4, 22.94], [1.57, 6.35, 22.53], [6.42, 3.5, 21.84]], "relaxed_positions_A": [[1.27, 4.2, 6.73], [4.04, 8.32, 6.73], [6.2, 1.25, 6.74], [5.67, 3.36, 7.18], [6.71, 9.15, 7.19], [6.2, 6.26, 7.49], [0.8, 1.71, 7.91], [4.5, 0.8, 7.91], [4.41, 4.96, 7.8], [0.9, 7.56, 7.8], [2.65, 6.26, 8.25], [2.08, 9.17, 8.74], [3.24, 3.34, 8.74], [4.82, 8.2, 9.15], [0.49, 4.32, 9.15], [2.65, 1.25, 9.01], [6.58, 10.01, 9.86], [5.81, 2.51, 9.86], [0.31, 7.1, 9.97], [5.0, 5.41, 9.97], [3.84, 0.43, 10.79], [1.47, 2.07, 10.78], [3.03, 7.5, 10.91], [2.28, 5.02, 10.91], [1.28, 9.3, 11.63], [4.04, 3.21, 11.63], [6.19, 6.26, 11.62], [5.63, 8.36, 12.02], [6.76, 4.16, 12.02], [6.2, 1.25, 12.43], [0.89, 6.71, 12.87], [4.43, 5.81, 12.87], [4.43, 0.0, 12.87], [0.89, 2.5, 12.87], [2.66, 1.25, 13.32], [2.09, 4.16, 13.72], [3.22, 8.36, 13.72], [4.81, 3.21, 14.13], [0.5, 9.31, 14.13], [2.66, 6.26, 14.13], [6.58, 5.01, 14.83], [5.81, 7.51, 14.83], [0.32, 2.1, 14.98], [4.99, 0.4, 14.98], [3.86, 5.4, 15.79], [1.46, 7.11, 15.77], [3.04, 2.5, 15.92], [2.26, 0.0, 15.92], [1.27, 4.3, 16.62], [4.03, 8.22, 16.61], [6.18, 1.25, 16.62], [5.63, 3.37, 17.05], [6.76, 9.16, 17.05], [6.2, 6.27, 17.43], [0.86, 1.7, 17.9], [4.37, 0.8, 17.87], [4.44, 5.02, 17.91], [0.9, 7.49, 17.86], [2.68, 6.26, 18.33], [2.07, 9.17, 18.72], [3.21, 3.35, 18.73], [4.8, 8.22, 19.09], [0.54, 4.32, 19.12], [2.62, 1.27, 19.18], [6.51, -0.0, 19.8], [5.72, 2.44, 19.71], [0.34, 7.26, 19.93], [5.08, 5.29, 19.95], [3.83, 0.46, 20.83], [1.47, 2.09, 20.84], [3.12, 7.38, 20.86], [2.43, 4.86, 20.94], [5.09, 3.52, 33.63], [6.69, 2.14, 32.76], [5.88, 10.03, 31.94], [5.83, 3.94, 31.36], [2.97, 1.65, 30.63], [6.4, 1.83, 30.49], [4.72, 0.43, 29.78], [1.16, 1.69, 29.06], [3.53, 2.09, 28.32], [5.35, 3.29, 27.58], [4.12, 10.04, 27.49], [0.03, 2.03, 26.76], [5.87, 10.02, 26.03], [5.99, 3.64, 25.26], [2.88, 1.77, 23.11], [6.48, 1.54, 24.38], [4.68, 0.31, 23.5], [4.02, 5.92, 22.48], [4.06, 3.12, 21.39], [1.45, 9.33, 21.45], [0.37, 0.18, 33.63], [1.97, 8.82, 32.76], [1.16, 6.69, 31.94], [1.11, 0.6, 31.36], [5.33, 8.33, 30.63], [1.68, 8.51, 30.49], [7.08, 7.11, 29.78], [3.52, 8.37, 29.06], [5.89, 8.77, 28.32], [0.63, 9.97, 27.58], [6.48, 6.7, 27.49], [2.38, 8.71, 26.76], [1.22, 6.58, 26.11], [1.16, 0.39, 25.3], [5.12, 8.38, 24.58], [1.62, 8.32, 24.56], [6.85, 6.96, 24.2], [6.11, 1.24, 21.84], [5.34, 8.58, 21.47], [6.26, 6.53, 22.06], [2.73, 6.85, 33.63], [4.33, 5.48, 32.76], [3.52, 3.35, 31.94], [3.47, 7.27, 31.36], [0.61, 4.99, 30.63], [4.04, 5.17, 30.49], [2.36, 3.77, 29.78], [5.88, 5.03, 29.06], [1.17, 5.43, 28.32], [2.99, 6.63, 27.58], [1.76, 3.36, 27.49], [4.75, 5.38, 26.73], [3.57, 3.25, 26.07], [3.45, 6.96, 25.18], [0.76, 4.89, 24.59], [4.19, 4.79, 24.51], [2.42, 4.0, 23.21], [3.3, 8.4, 22.98], [1.54, 6.33, 22.53], [6.45, 3.51, 21.84]], "largest_force_eV_per_A": 0.026}, "notes_on_the_results": {"warnings": ["The joined cell has rearranged, moving an atom of Se in Ni₃Se₂ by 2.8 Å, and another search could end elsewhere.", "The crystals have begun to react or mix, and the values include that. These atoms have lost at least half of their shortest bonds to their own crystal, and are bonded to the other: 1 Se of Ni₃Se₂ (from Ni to Nb) and 2 Se of Ni₃Se₂ (from Ni to Al)."]}, "run_times": ["structure search with the learned potential PET-MAD and D3 (132 atoms): 432 s on 16 vCPUs (AMD EPYC).", "r²SCAN+rVV10 relaxation of a slab in our DFT code, 7 runs (60 to 132 atoms): 65 to 530 s each on 16 vCPUs (AMD EPYC, Intel Xeon).", "r²SCAN+rVV10 single point of a slab in our DFT code, 7 runs (60 to 132 atoms): 60 to 952 s each on 16 vCPUs (AMD EPYC, Intel Xeon)."]}